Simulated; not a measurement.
{"formula": "C22H22CoN4O6", "space_group": "P-1", "property": "refractive index and optical absorption", "method": {"name": "r²SCAN+rVV10 by independent particles, moved to HSE06's gap, without excitons, local fields, phonons or spin–orbit coupling", "program": "dft", "known_error": "We have no test on magnets, and in our tests on 54 other crystals with direct gaps over 1.2 eV, it missed the refractive index measured below the gap by 3% on average."}, "notes": ["The onsets share the error of HSE06's gap. In our tests on 44 magnetic insulators of 3d metals, HSE06 missed the measured gap, mostly an edge of absorption, by 0.7 eV on average, and was usually too wide.", "Coordinates of k are in the reciprocal axes of the conventional cell.", "The remaining notes are on the crystal's structure and ground state.", "Without a U, the gap in r²SCAN+rVV10 of a compound with moments on an open d shell can be several times too narrow.", "r²SCAN+rVV10 can choose the wrong magnetic order, or give one to a crystal that really has none."], "caution": "Some of these results are doubtful; see the notes after them.", "values": {"refractive_index_at_long_wavelengths": 1.73, "electronic_permittivity": 3.02, "refractive_index_at_589_nm": 1.78, "refractive_index_at_589_nm_by_polarisation": {"at 30° from a": 1.6, "at 25° from b": 1.69, "at 24° from c": 2.05}, "birefringence_at_long_wavelengths": 0.372, "birefringence_at_589_nm": 0.443, "abbe_number": 19, "onset_of_direct_absorption_at_1_per_μm_eV": 3.38, "onset_above_band_gap_eV": 0.17, "onset_of_direct_absorption_at_10_per_μm_eV": 4.41, "direct_absorption_at_589_nm_per_μm": 0, "efficiency_of_an_ideal_solar_cell_0.5_μm_thick_by_direct_absorption_percent": 1.4}, "structure": {"cell": {"a": 6.606, "b": 8.459, "c": 9.787, "alpha": 96.05, "beta": 94.95, "gamma": 93.97}, "sites": [["N", "2i", 0.0124, 0.5373, 0.5663], ["N", "2i", 0.1, 0.7668, 0.9591], ["H", "2i", 0.0121, 0.7574, 0.7517], ["H", "2i", 0.1536, 0.8927, 0.4026], ["H", "2i", 0.195, 0.7547, 0.1638], ["H", "2i", 0.1835, 0.2682, 0.5124], ["H", "2i", 0.1781, 0.2259, 0.6868], ["H", "2i", 0.2995, 0.3514, 0.8828], ["H", "2i", 0.2922, 0.8276, 0.6327], ["H", "2i", 0.3347, -0.0042, 0.8716], ["H", "2i", 0.3305, 0.4873, 0.1213], ["H", "2i", 0.3516, 0.1202, 1.0015], ["H", "2i", 0.3889, 0.336, 0.6385], ["Co", "1a", 0, 0, 0], ["C", "2i", 0.0843, 0.6941, 0.8306], ["C", "2i", 0.1245, 0.4666, 0.6529], ["C", "2i", 0.1535, 0.5439, 0.796], ["C", "2i", 0.188, 0.6923, 0.0608], ["C", "2i", 0.2463, 0.4691, 0.9026], ["C", "2i", 0.263, 0.5445, 0.0364], ["C", "2i", 0.2229, 0.3152, 0.6196], ["C", "2i", 0.3055, 0.9385, 0.4457], ["C", "2i", 0.3418, 0.0708, 0.2305], ["C", "2i", 0.382, 0.9036, 0.5744], ["C", "2i", 0.4231, 0.0349, 0.3704], ["O", "2i", 0.1565, 0.0272, 0.1928], ["O", "2i", 0.2645, 0.0844, 0.9133], ["O", "2i", 0.4625, 0.1396, 0.1581]], "relaxed_in": "r²SCAN+rVV10", "starting_structure": "a measured one from the Crystallography Open Database"}, "ground_state": {"method": "r²SCAN+rVV10", "program": "dft", "energy_above_hull_meV_per_atom": 194, "magnetic_order": "ferromagnetic", "kind_of_order_is_decided_in_this_method": false}, "notes_on_the_results": {"notes": ["Every transition is moved up by 1.75 eV, which makes the least direct gap 3.27 eV, as in HSE06. The band gap in HSE06 is 3.21 eV, and without phonons nothing is absorbed between the two.", "The transition across r²SCAN+rVV10's least direct gap, at the zone-boundary point k = (0, 0, 0.5), is forbidden or nearly so: its Kane energy 2|p|²/m is under 0.01 eV. The first transition at that point whose mean Kane energy is 1 eV or more lies 1.55 eV higher.", "Some polarisation reaches 1 per μm at 3.27 eV, and at 4.77 eV all of them do, a spread of 1.50 eV. The first polarisation lies at 37° from b and the last at 32° from a, 74° apart. In between, the strongest absorption falls back to 0.31 per μm, at 4.02 eV.", "Up to 10 eV, the mean ε₂, smoothed, has 6 peaks, of which the lowest in energy and the most prominent are 0.47 at 3.8 eV, 4.8 at 4.5 eV, 3.7 at 6.0 eV and 4.5 at 7.2 eV.", "The mean indices, the absorption, its onsets and the efficiency are from n and k averaged over the three principal polarisations, whose permittivities are the eigenvalues of the complex tensor. The electronic permittivity is the mean of those eigenvalues in the static limit, and so needn't be the mean index squared.", "The shift exceeds the gap that it corrects, so the strength of the absorption near the edge is uncertain. Where that absorption is strong, the index is uncertain too, even at long wavelengths. In a magnet one shift for all transitions is crude, and those within an ion's own shell, which colour many such crystals, are missing. Local fields would lower the index and the absorption most for light polarised perpendicular to its layers. In our tests on four layered semiconductors, that index less the one within the layers was 0.2 to 0.6 too high, so a large birefringence may be half the real one, and a small one many times too small or of the wrong sign.", "The remaining notes are on the crystal's structure and ground state.", "Its volume ends 6% smaller than in the measured structure from which it began. The calculation leaves out thermal and zero-point expansion.", "The magnetic order is undecided, since the lowest states are too close to rank with confidence.", "The gap depends on the order: in r²SCAN+rVV10 and on the same k-points, another state, with opposed spins and no net moment, has a gap that is 0.06 eV wider."]}, "run_times": {"this_property": ["HSE06 single point with band energies (55 atoms, 18 k-points, bands at 6 k-points, spin-polarised): 70 s on 32 vCPUs (AMD EPYC).", "r²SCAN+rVV10 single point with independent-particle optics, 2 runs (55 atoms, 96 k-points, spin-polarised): 3.4 min (1 k-point for the optics, 76 empty bands) and 85 min (137 empty bands) on 16 vCPUs (AMD EPYC).", "Together these used 24 vCPU-hours."]}}